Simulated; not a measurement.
{"formula": "YVO4", "space_group": "I4_1/a", "property": "point defect", "of": {"defect": "Tm on Y's site"}, "method": {"name": "r²SCAN supercell at one k-point, searched from several starting structures in PBEsol, corrected for its size, and set against HSE06's band edges, with the 4f electrons of Tm held in the core, as many as Tm³⁺ has", "program": "VASP 6.6.1, with our DFT code for the band edges and the permittivity, and pydefect 0.10.1 for the correction", "known_error": "This sort of defect wasn't checked systematically, but donors' levels deeper than 0.1 eV were 0.4 eV from measured ones on average, and anion vacancies' 0.6 eV; any level at which the 4f shell of Tm gains or loses an electron is missing, and so is any charge that needs one; formation energies were 0.5 eV off for Schottky and Frenkel pairs, nearly all in halides, and a like calculation of neutral oxygen vacancies was 0.8 eV off."}, "notes": ["Charges from +2 to −2 were calculated, in a supercell of 60 atoms whose images lie 9.7 Å apart. There, at one mean-value k-point, away from Γ, VASP relaxed 15 defect structures with PBEsol, and then, with r²SCAN, the best at each charge that the defect held. A relaxation stops, often at its first step in the second functional, once it is predicted to gain under 4 meV more in the first or 8 meV in the second, and that gain is counted. One that runs out of steps may have up to 50 meV left. The size correction (after Kumagai and Oba) uses a static permittivity of 12.0 to 17.4 by axis.", "The 4f electrons of Tm are held in the core, so any band edge, level or trapping that they would bring is left out.", "O₂ is taken as no richer than at 1000 K and 1 bar, and all else is at 0 K.", "An electron that might trap itself beside it wasn't sought. Only the nearest neighbours are listed, so longer bonds may be left out. In such a compound of V, HSE06's gap may be too wide as well as too narrow, and the levels' depths err with it. The edges' error also passes into the formation energies of charged states, and of those with a shallow or localised carrier.", "The remaining notes are on the crystal's structure and ground state.", "A real form can lie above another if it is made at high pressure or temperature. DFT can also misrank two forms, as r²SCAN puts rutile above anatase, and hcp Co above bcc.", "In our tests on thirteen oxides of pentavalent V, the gap in r²SCAN was from 13% narrower than the measured one to 30% wider, and more often wider."], "caution": "Some of these results are doubtful; see the notes after them.", "structure": {"origin_choice": 2, "cell": {"a": 5.028, "c": 11.203}, "sites": [["Y", "4a", 0, 0.25, 0.125], ["V", "4b", 0, 0.25, 0.625], ["O", "16f", 0.1446, 0.0034, 0.2946]], "relaxed_in": "r²SCAN", "starting_structure": "a calculated one from the Materials Project"}, "values": {"host_band_gap_eV": 4.4, "stable_charges": [0], "transition_levels": [], "formation_energy_with_fermi_level_at_valence_band_top_eV": {"0": 0.25}, "formation_energy_with_fermi_level_in_mid_gap_eV": 0.25, "growth_for_these_energies": {"favours_the_defect": "most", "chemical_potentials_from_elements_at_0_K_eV": {"Tm": -9.65, "Y": -9.3}, "in_equilibrium_with": ["solid TmVO₄ from the Materials Project"]}}, "ground_state": {"method": "r²SCAN", "program": "our DFT code", "energy_above_hull_meV_per_atom": 24, "magnetic_order": "none"}, "notes_on_the_results": {"notes": ["Aligned by the mean electrostatic potential, HSE06's valence-band top lies 0.71 eV below r²SCAN's, and its conduction-band bottom 0.56 eV above r²SCAN's, whose gap is 3.14 eV with the supercell's settings. Unless it is said below, a deep level stays put while those edges move, so its depth changes by that edge's shift.", "At a charge of 0, it has 8 O at 2.32 to 2.36 Å, where Y had 8 O at 2.35 to 2.38 Å. At a charge of +1 the defect has the localised hole. 52% of its orbital is on one O, with 19% in all on two more O nearby. The first O's bond to V, of 1.73 Å, lengthens by 0.11 Å, its bond to Tm, of 2.32 Å, lengthens by 0.04 Å, and its bond to Y, of 2.38 Å, lengthens by 0.04 Å.", "Lower forms of this crystal don't count as competing phases. So where a listed phase is only such a form with defects in it, as judged by its atoms' distances to their neighbours, its energy is raised by this crystal's height above that form.", "The following capture's numbers are only for information, and aren't settled, since the energy of one of its two charges isn't. At a charge of +1 the defect can capture an electron from the conduction-band bottom, which frees 4.05 eV. The atoms then move, by 2.1 amu^½ Å in mass-weighted distance, and give 0.78 eV to phonons, so the emission peaks at 3.27 eV. Of that relaxation, 0.29 eV is the correction for the cell's size, mostly for the ions' polarisation beyond it. The motion and its forces are only those within the cell. By the forces that set off that motion, the phonons' mean energy is 69 meV, and so the Huang–Rhys factor is 11. That makes the band 0.54 eV wide at half its height in the cold, and 0.58 eV at 300 K. The two states' parabolas cross 3.4 eV up, which is the classical barrier to capture without light. Any error in HSE06's gap passes into these energies.", "A hole traps itself beside it by 0.35 eV, and in the perfect crystal by 0.31 eV, so the defect hardly binds it, and the energy and levels at a charge of +1 aren't counted.", "These numbers aren't settled, and are only for information. With the Fermi level at the valence-band top, the formation energy came out at 1.23 eV at a charge of +2 and −0.10 eV at +1. A localised carrier's energy is from an orbital of the distorted cell without it, and moves with its band edge from r²SCAN to HSE06. Counted from the valence-band top, the runs put the level (+1/0) at 0.35 eV.", "The remaining notes are on the crystal's structure and ground state.", "The crystal lies 24 meV per atom above another structure of this formula, a measured one (COD 9009764) in space group I4_1/amd."]}, "run_times": {"this_property": ["Our DFT code, r²SCAN single point (12 atoms, 75 k-points): 4 s on 4 vCPUs (Intel Xeon 6975P-C).", "Our DFT code, HSE06 single point with band energies (12 atoms, 32 k-points, bands at 2 k-points): 19 s on 16 vCPUs (Intel Xeon).", "Our DFT code, r²SCAN single point with band energies (12 atoms, 128 k-points, bands at 4 k-points): 6 s on 4 vCPUs (AMD EPYC).", "Our DFT code, r²SCAN DFPT Γ-point phonons, permittivity and Born charges with their ground state (12 atoms, 75 k-points, further k-points of its own for the field's response): 27 s on 4 vCPUs (Intel Xeon 6975P-C).", "pydefect, finite-size charge corrections, 19 runs: 2 to 4 s each on 4 vCPUs (AMD EPYC), summing to 53 s.", "Its runs, timed or not, include those on the perfect crystal, and any on an element, but not those behind its hull of competing phases."]}}